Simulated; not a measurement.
{"formula": "BaV6O11", "space_group": "P6_3mc", "property": "relaxed structure and ground state", "method": {"name": "vdW-DF3-opt2", "program": "VASP 6.6.1", "in_general": "The crystal is relaxed with density functional theory in VASP, a plane-wave PAW code, using vdW-DF3-opt2, a nonlocal van der Waals functional, with spin. DFT starts from a learned potential's guess (PET-MAD or PET-OMat) where that lies near the starting structure, and from the starting structure too where the guess goes far. A few collinear magnetic orders are tried wherever a moment survives, and the relaxation keeps the starting symmetry unless such an order lowers it. All this is at 0 K, for perfectly ordered crystals, without zero-point energy, spin–orbit coupling or a Hubbard U. VASP gives the energies, forces and stresses, and our own optimiser moves the atoms and the cell, with the stress corrected for the finite cutoff.", "caveats": ["This functional's exchange is a GGA's, which makes a magnetic insulator's gap far too narrow, or closes it. In our test rev-vdW-DF2 gave NiCl₂ 1.0 eV, where HSE06 gave 4.2.", "The ground state's runs didn't search the filling of the open d or f shell, so a state of lower energy, perhaps with a gap, may have been missed."]}, "notes": ["This functional's exchange is a GGA's, which makes a magnetic insulator's gap far too narrow, or closes it. In our test rev-vdW-DF2 gave NiCl₂ 1.0 eV, where HSE06 gave 4.2."], "caution": "Some of these results are doubtful; see the notes after them.", "structure": {"cell": {"a": 5.709, "c": 13.275}, "sites": [["Ba", "2b", "1/3", "2/3", 0], ["V", "2a", 0, 0, 0.0969], ["V", "2a", 0, 0, 0.3929], ["V", "2b", "1/3", "2/3", 0.4674], ["V", "6c", 0.4806, 0.5194, 0.7389], ["O", "2b", "1/3", "2/3", 0.326], ["O", "2b", "1/3", "2/3", 0.6389], ["O", "6c", 0.1536, 0.8464, 0.4922], ["O", "6c", 0.1693, 0.8307, 0.1638], ["O", "6c", 0.17, 0.83, 0.8242]], "relaxed_in": "vdW-DF3-opt2", "starting_structure": "a calculated one from the Materials Project", "before_relaxation": {"space_group": "P6_3/mmc", "cell": {"a": 5.818, "c": 13.258}, "sites": [["Ba", "2c", "1/3", "2/3", 0.25], ["V", "2d", "1/3", "2/3", 0.75], ["V", "4e", 0, 0, 0.1467], ["V", "6g", 0.5, 0, 0], ["O", "4f", "1/3", "2/3", 0.5859], ["O", "6h", 0.8505, 0.701, 0.25], ["O", "12k", 0.1703, 0.3406, 0.0788]]}}, "values": {"volume_Å3_per_atom": 10.41, "density_g_per_cm3": 5.49, "formation_energy_eV_per_atom": -2.655, "band_gap_eV": 0.0, "magnetic_order": "ferrimagnetic", "net_spin_moment_μB_per_formula_unit": 1.22, "largest_atomic_spin_moment_μB": 1.13}, "notes_on_the_results": {"notes": ["Relaxed BaV₆O₁₁: space group P6_3mc, 36 atoms in the primitive cell, 10.41 Å³ per atom, 5.49 g/cm³", "The crystal began in space group P6_3/mmc with 36 atoms in the primitive cell, and lost some of that symmetry.", "Neighbours: Ba has 12 O (3 at 2.71, 3 at 2.84 and 6 at 2.86 Å) [BaO₁₂ anticuboctahedron]. V1 and V2 have 6 O at 1.89 to 2.06 Å [VO₆ octahedron, angles 79 to 100°]. V3 has 5 O (3 at 1.81, 1 at 1.88 and 1 at 2.28 Å) [distorted VO₅ trigonal bipyramid]. V4 has 6 O at 1.91 to 2.17 Å and 2 V at 2.52 Å [VO₆ octahedron, uneven bonds, angles 80 to 99°]. O1 has 4 V (1 at 1.88 and 3 at 2.17 Å). O2 has 4 V (3 at 1.97 and 1 at 2.28 Å). O3 has 3 V (1 at 1.81, 1 at 2.01 and 1 at 2.06 Å) and 2 Ba at 2.86 Å. O4 has 3 V (1 at 1.89 and 2 at 2.01 Å) and 1 Ba at 2.71 Å. O5 has 3 V at 1.91 Å and 1 Ba at 2.84 Å. The shortest Ba–V distance is 3.32 Å.", "Formation energy: −2.655 eV per atom, from bcc Ba (space group Im-3m), bcc V (space group Im-3m) and O₂ molecules.", "Magnetism: ferrimagnetic, with a net moment of 1.22 μB per formula unit (μ₀M = 0.076 T). Spins are opposed in all of the V1–V2 pairs at 2.71 Å and in none of the V2–V3 pairs at 3.44 Å. The pairs that O bridges at over 140° are V–O–V at 3.72 Å (148°), all opposed. The moments within atomic spheres, whose radii are about 0.4 of each atom's shortest bond and so grow with it, are V3 0.68, V1 −0.90, V2 1.13 μB.", "This is the lowest state found from 24 collinear starts. On one structure from earlier in the search, far from the final one, rougher runs with fewer k-points give the states these energies in meV per magnetic atom, by the share of V–V pairs that are opposed: none at 2.71 Å, 2/3 at 2.85 Å, none at 3.56 Å and 2/5 at 6.64 Å (0.8 to 1.2 μB on V), −33; none at 2.71 Å, 2/3 at 2.85 Å, none at 3.56 Å and none at 6.64 Å (0.8 to 1.2 μB on V), −33; parallel (0.5 to 1.2 μB on V), −17.6; parallel (1.0 to 1.2 μB on V), 0; all at 2.71 Å, 2/3 at 2.85 Å, half at 3.56 Å and 2/5 at 6.64 Å (0.8 to 1.1 μB on V), +6.7. The order that ends lowest has all at 2.71 Å, half at 3.56 Å and none at 6.64 Å opposed. With each relaxed and with the full k-points, this state lies 40 meV per magnetic atom below parallel spins. The order that is lowest in the list ends 42 meV per magnetic atom above this one. The list leaves out further states, from +3.7 up. The atoms that count as magnetic here are half of the V.", "This order drops a symmetry axis through the V ions, whose partly filled d level can then take a filling of its orbitals that parallel spins may have missed. So its difference from parallel spins may not be a coupling of the spins and isn't counted as one, and the order is in doubt.", "Band gap (vdW-DF3-opt2): none, so it is a metal. The density of states at the Fermi level, averaged over about 0.1 eV, is 0.60 per eV per atom. Its spin polarisation is 11%, in favour of the majority spin. It isn't a half-metal: the minority spin has a gap of 0.28 eV, but the Fermi level lies 0.20 eV below it."], "on_the_method": {"caveats": ["This order drops a symmetry axis through the V ions, whose partly filled d level can then take a filling of its orbitals that parallel spins may have missed. So its difference from parallel spins may not be a coupling of the spins and isn't counted as one, and the order is in doubt."]}}, "run_times": {"this_calculation": ["The learned potential PET-OMat, first guess at the structure, which DFT may not use (36 atoms): 14 s on 4 vCPUs (Intel Xeon).", "VASP, vdW-DF3-opt2 single point, 32 runs: from 4.0 min (36 atoms, 50 k-points, light settings) to 6.4 h (72 atoms, 98 k-points, spin-polarised) on 32 vCPUs, summing to 14 h.", "The learned potential PET-OMat, finite-difference Hessian to precondition DFT's relaxation, 10 runs: from 8 s to 20 s (both of those: 36 atoms) on 4 vCPUs, summing to 2.4 min.", "VASP, vdW-DF3-opt2 relaxation, 8 runs (36 atoms, spin-polarised): from 39 min (54 k-points, 3 steps) to 4.2 h (81 k-points, 11 steps) on 32 vCPUs, summing to 12 h.", "VASP, vdW-DF3-opt2 relaxation, unconverged (36 atoms, 75 k-points, spin-polarised, 26 steps): 8.1 h on 32 vCPUs (Intel Xeon).", "VASP, vdW-DF3-opt2 relaxation, unfinished (72 atoms, 54 k-points, spin-polarised): 10 h on 32 vCPUs (AMD EPYC).", "VASP, vdW-DF3-opt2 single point with band energies (36 atoms, 147 k-points, bands at 112 k-points, spin-polarised): 64 min on 32 vCPUs (AMD EPYC).", "Together these used 1439 vCPU-hours."]}}